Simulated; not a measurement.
{"formula": "Rb5LiO2Te", "space_group": "P4/mmm", "property": "point defect", "of": {"defect": "Rb on Li's site"}, "method": {"name": "DD-RSH-CAM supercell at one k-point, with the atoms held where r²SCAN+rVV10 left them after a search in PBEsol, and corrected for its size", "program": "VASP 6.6.1, with our DFT code for the band gap and the permittivities, and pydefect 0.10.1 for the correction"}, "notes": ["Charges from +2 to −2 were calculated, in a supercell of 54 atoms whose images lie 12.3 Å apart. There, at one mean-value k-point, away from Γ, VASP relaxed 13 defect structures with PBEsol, and then, with r²SCAN+rVV10, the best at each charge that the defect held. A relaxation stops, often at its first step in the second functional, once it is predicted to gain under 4 meV more in the first or 8 meV in the second, and that gain is counted. One that runs out of steps may have up to 50 meV left. The size correction (after Kumagai and Oba) uses a static permittivity of 7.4 to 7.7 by axis.", "VASP then ran DD-RSH-CAM on three of the defect's structures and on the perfect cell, with the atoms held. Those are the states that were stable in r²SCAN or might become so, and the hybrid hasn't tested any other charge. The valence-band top is the perfect cell's highest level, moved by r²SCAN's step from its k-point to the true top, and the gap of 3.6 eV is DD-RSH-CAM's by our DFT code. These values leave out spin–orbit coupling, which hardly changes the ground state's gap. DD-RSH-CAM's share of exact exchange falls from 100% at short range to 31% at long range, which is the inverse of the crystal's electronic permittivity, and is half way between at 0.4 Å.", "An electron that might trap itself beside it wasn't sought. Only the nearest neighbours are listed, so longer bonds may be left out.", "In our tests on nine oxides of Zn, Cd or main-group metals, DD-RSH-CAM's gap was always wider than the measured one, by 0.7 eV on average. So this gap may be too wide, and levels may lie nearer one edge or both than is given.", "The remaining notes are on the crystal's structure and ground state.", "Without spin–orbit coupling, a narrow gap in r²SCAN+rVV10 of a compound of Sb, Te, Hg or Tl can be too wide as well as too narrow."], "structure": {"cell": {"a": 5.541, "c": 9.422}, "sites": [["Rb", "1a", 0, 0, 0], ["Rb", "4i", 0, 0.5, 0.2624], ["Li", "1b", 0, 0, 0.5], ["O", "2g", 0, 0, 0.3127], ["Te", "1c", 0.5, 0.5, 0]], "relaxed_in": "r²SCAN+rVV10", "starting_structure": "a calculated one from the Alexandria database"}, "values": {"host_band_gap_eV": 3.6, "stable_charges": [1, 0], "transition_levels": [{"charges": "+1/0", "above_valence_band_eV": 1.94, "below_conduction_band_eV": 1.66}]}, "ground_state": {"method": "r²SCAN+rVV10", "program": "our DFT code", "energy_above_hull_meV_per_atom": 41, "magnetic_order": "none"}, "notes_on_the_results": {"notes": ["As the Fermi level rises through the gap, the defect's charge goes from +1 to 0. (+1/0) lies 1.94 eV above the valence-band top and 1.66 eV below the conduction-band bottom. No negative state was found to be stable in the gap.", "Counting from the valence-band top, the study from r²SCAN+rVV10's energies, in HSE06's gap of 2.0 eV, has (+1/0) at 0.63 eV. That puts (+1/0) 1.32 eV below HSE06's conduction-band bottom. That study's energy at a charge of +1 isn't plain r²SCAN's, whose self-interaction tends to spread a carrier. The trapped hole's energy is taken from its orbital, as calculated in the same structure without that carrier.", "At a charge of 0, it has 2 O at 2.56 Å, where Li had 2 O at 1.77 Å, and lies 1.6 Å off the site. At a charge of +1, with one unpaired electron and 88% of the atoms' spin on one O, it has 2 O at 2.46 Å, where Li had 2 O at 1.77 Å, and lies 1.4 Å off the site.", "With self-interaction taken out, the study in r²SCAN traps a hole 0.63 eV from the valence-band top, at a charge of +1. Methods can differ by half an eV or more on such a carrier, even on one structure."], "on_the_method": {"known_error": "This sort of defect wasn't checked systematically, but donors' levels deeper than 0.1 eV were 0.4 eV from measured ones on average, and anion vacancies' 0.2 eV."}}, "run_times": {"this_property": ["Our DFT code, r²SCAN DFPT permittivity and Born charges with their ground state (9 atoms, 72 k-points, further k-points of its own for the field's response): 20 s on 16 vCPUs (Intel Xeon).", "Our DFT code, RPA@r²SCAN dielectric matrix at one q-point with its ground state (9 atoms, 2 k-points, 1,207 empty bands, 150 eV screening cutoff): 39 s on 16 vCPUs (Intel Xeon).", "Our DFT code, DD-RSH-CAM single point (9 atoms, 75 k-points): 77 s on 16 vCPUs (Intel Xeon).", "Our DFT code, DD-RSH-CAM's screened stand-in single point with band energies (9 atoms, 75 k-points, bands at 1 k-point): 81 s on 16 vCPUs (Intel Xeon).", "Our DFT code, r²SCAN single point, 2 runs (9 atoms): 4 s (36 k-points) and 12 s (128 k-points) on 4 vCPUs.", "Our DFT code, r²SCAN single point with band energies, 3 runs (9 atoms): from 4 s (36 k-points, bands at 13 k-points) to 14 s (64 k-points, bands at 4 k-points) on 4 vCPUs, summing to 32 s.", "Our DFT code, HSE06 single point with band energies (9 atoms, 75 k-points, bands at 1 k-point): 70 s on 16 vCPUs (Intel Xeon).", "Our DFT code, r²SCAN DFPT Γ-point phonons, permittivity and Born charges with their ground state (9 atoms, 72 k-points, further k-points of its own for the field's response): 58 s on 16 vCPUs (AMD EPYC).", "pydefect, finite-size charge corrections, 21 runs: 2 to 8 s each on 4 vCPUs (AMD EPYC), summing to 59 s.", "Its runs, timed or not, include those on the perfect crystal, and the semilocal search for the defect's structures."]}}